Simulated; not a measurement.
{"formula": "C14H14MnN10", "space_group": "P-1", "property": "orbital make-up of the electronic states", "method": {"name": "r²SCAN+rVV10, with Löwdin's projections of the states", "program": "our DFT code", "known_error": "In our tests on 61 crystals, our DFT code and VASP agreed within 0.05 eV on a centre and 1 point on a share nine times in ten, but another choice of orbitals often changes a share by 10 to 60% of itself, and typically moves a centre by 0.1 eV, or by 0.3 for an early metal's d and 0.7 for a metal's p."}, "notes": ["Our DFT code projects the states on free atoms' orbitals, made orthogonal by Löwdin's method, and our own script averages over energy, so counts and shares are approximate.", "A shell's centre is the mean energy of the middle 80% of its filled states, over all its element's atoms, and its marks are the means around their 10% and 90% points. Its count includes its share of the bonds, so a formally empty shell has one too.", "What a shell has below the lowest energy that is counted, as in the 2s bands of N, O and F, is left out, so its count can be short.", "Energies are from the valence-band top, and states are counted down to −12 eV. A shell may have gaps between its marks, so its centre is a mean and needn't be a level. Weight in a distant band can pull a mark far out, and the centre too.", "The shares of the highest filled and the lowest empty state are means over any states that are degenerate with them. Those within 0.3 eV can differ, since a flatter band nearby can outweigh that state.", "The rest of the states lies in shells that aren't named, such as most elements' outer s, or in no orbital, as between the atoms. Most metals' empty p shells aren't projected on, so their neighbours' counts and shares take in part of that weight.", "The remaining notes are on the crystal's structure and ground state.", "r²SCAN makes azides too stable beside N₂. So an azide can seem stable though the real one would release energy by giving off N₂.", "Without a U, the gap in r²SCAN+rVV10 of a compound with moments on an open d shell can be several times too narrow.", "r²SCAN+rVV10 can choose the wrong magnetic order, or give one to a crystal that really has none."], "values": {"filled_shells": {"Mn 3d": {"electrons_per_atom": 5.2, "centre_eV": -2.08, "lower_mark_eV": -4.9, "upper_mark_eV": -0.2}, "C 2p": {"electrons_per_atom": 2.6, "centre_eV": -5.98, "lower_mark_eV": -9.2, "upper_mark_eV": -2.8}, "N 2p": {"electrons_per_atom": 3.3, "centre_eV": -5.34, "lower_mark_eV": -8.6, "upper_mark_eV": -1.4}, "H 1s": {"electrons_per_atom": 0.6, "centre_eV": -6.51, "lower_mark_eV": -9.3, "upper_mark_eV": -4.3}}, "shares_within_0.3_eV_of_the_valence_band_top_percent": {"Mn 3d": 52, "N 2p": 37, "C 2p": 2, "H 1s": 1, "the rest": 8}, "shares_within_0.3_eV_of_the_conduction_band_bottom_percent": {"C 2p": 80, "N 2p": 14, "H 1s": 3, "the rest": 3}, "shares_of_the_highest_filled_state_percent": {"N 2p": 53, "Mn 3d": 42, "C 2p": 1, "the rest": 4}, "shares_of_the_lowest_empty_state_percent": {"C 2p": 79, "N 2p": 14, "H 1s": 3, "the rest": 3}}, "structure": {"cell": {"a": 8.403, "b": 8.377, "c": 11.642, "alpha": 105.87, "beta": 103.66, "gamma": 94.04}, "sites": [["Mn", "2i", 0.1983, 0.018, 0.4879], ["C", "2i", 0.0126, 0.2161, 0.1613], ["C", "2i", 0.0385, 0.1253, 0.2471], ["C", "2i", 0.1223, 0.3628, 0.188], ["C", "2i", 0.1242, 0.8404, 0.9528], ["C", "2i", 0.144, 0.734, 0.0377], ["C", "2i", 0.2006, 0.6837, 0.5611], ["C", "2i", 0.2328, 0.5673, 0.6246], ["C", "2i", 0.2532, 0.4081, 0.2937], ["C", "2i", 0.2704, 0.3082, 0.3716], ["C", "2i", 0.3487, 0.6158, 0.739], ["C", "2i", 0.3834, 0.8911, 0.7181], ["C", "2i", 0.4227, 0.2718, 0.0117], ["C", "2i", 0.438, 0.165, 0.0965], ["C", "2i", 0.4301, 0.7802, 0.7867], ["N", "2i", 0.0432, 0.1376, 0.6027], ["N", "2i", 0.0822, 0.2433, 0.7016], ["N", "2i", 0.119, 0.3455, 0.7962], ["N", "2i", 0.1629, 0.1704, 0.3504], ["N", "2i", 0.2169, 0.9802, 0.9707], ["N", "2i", 0.2725, 0.8447, 0.608], ["N", "2i", 0.3103, 0.8522, 0.3607], ["N", "2i", 0.3422, 0.0276, 0.0787], ["N", "2i", 0.4124, 0.1956, 0.6047], ["N", "2i", 0.449, 0.8304, 0.3796], ["H", "2i", 0.0458, 0.9872, 0.769], ["H", "2i", 0.0317, 0.7213, 0.0687], ["H", "2i", 0.106, 0.4407, 0.127], ["H", "2i", 0.115, 0.6501, 0.4698], ["H", "2i", 0.1602, 0.6075, 0.9878], ["H", "2i", 0.1709, 0.4394, 0.5841], ["H", "2i", 0.2475, 0.7889, 0.1188], ["H", "2i", 0.3418, 0.5196, 0.316], ["H", "2i", 0.3299, 0.2108, 0.9252], ["H", "2i", 0.3716, 0.3381, 0.4549], ["H", "2i", 0.3858, 0.392, 0.0545], ["H", "2i", 0.376, 0.5247, 0.7886], ["H", "2i", 0.4383, 1.0216, 0.7547], ["H", "2i", 0.4579, 0.7002, 0.0058]], "relaxed_in": "r²SCAN+rVV10", "starting_structure": "a measured one from the Crystallography Open Database"}, "ground_state": {"method": "r²SCAN+rVV10", "program": "our DFT code", "energy_above_hull_meV_per_atom": 278, "magnetic_order": "antiferromagnetic"}, "notes_on_the_results": {"notes": ["The remaining notes are on the crystal's structure and ground state.", "Its volume ends 6% smaller than in the measured structure from which it began. The calculation leaves out thermal and zero-point expansion."]}, "run_times": {"this_property": ["Our DFT code, r²SCAN+rVV10 single point with density of states (156 atoms, 3×3×3 k-mesh, 180-point k-mesh for the density of states, spin-polarised): 72 min on 16 vCPUs (Intel Xeon)."]}}